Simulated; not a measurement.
{"formula": "Na2MnSiO4", "space_group": "Pc", "property": "band gap and magnetic moments under pressure", "method": {"name": "r²SCAN+U (U = 1.7 eV on Mn), from cells of slightly less and more volume with the shape and atoms relaxed, at 0 K", "program": "dft", "known_error": "In our tests of r²SCAN on nine mostly stiff crystals without moments, the gap's dE/d ln V was on average 1.0 eV from the measured one and its dE/dP 7 meV per GPa, though a soft crystal's error per GPa can be many times that, and those tests say nothing of a magnet's slopes."}, "notes": ["The remaining notes are on the crystal's structure and ground state.", "In our tests on oxides of divalent Mn or Ni, the gap in r²SCAN with a U was mostly too narrow, by up to 1.8 eV.", "r²SCAN+U can choose the wrong magnetic order, or give one to a crystal that really has none."], "structure": {"cell": {"a": 5.327, "b": 5.636, "c": 8.753, "beta": 127.24}, "sites": [["Na", "2a", 0, 0.1642, 0], ["Na", "2a", 0.2517, 0.3187, 0.7554], ["Mn", "2a", 0.7369, 0.3181, 0.2472], ["Si", "2a", 0.4858, 0.1843, 0.5016], ["O", "2a", 0.1601, 0.2036, 0.4811], ["O", "2a", 0.4206, 0.2959, 0.3075], ["O", "2a", 0.5884, 0.0953, 0.0224], ["O", "2a", 0.7641, 0.3312, 0.6946]], "relaxed_in": "r²SCAN+U (U = 1.7 eV on Mn)", "starting_structure": "a calculated one from the Open Quantum Materials Database"}, "values": {"gap_slope_with_pressure_meV_per_GPa": 22.4, "gap_slope_with_log_volume_eV": -1.76, "least_direct_gap_slope_with_log_volume_eV": -1.47, "log_moment_slope_with_log_volume": 0.02, "hydrostatic_bulk_modulus_GPa": 78.3}, "ground_state": {"method": "r²SCAN+U", "program": "dft", "energy_above_hull_meV_per_atom": 0, "band_gap_eV": 3.04, "magnetic_order": "antiferromagnetic"}, "notes_on_the_results": {"notes": ["With 2% less and more volume (steps of 0.02 in ln V), and the shape and atoms relaxed, in the same magnetic order, the pressure changes by +1.64 and −1.50 GPa, which is a bulk modulus of 78.3 GPa. Each 1% of volume changes a by 0.41%, b by 0.35% and c by 0.29%, and the angles too.", "The r²SCAN+U gap changes by +34 meV when squeezed and by −36 meV when stretched, so dE/d ln V is −1.76 eV and dE/dP is 22.4 meV per GPa.", "The least direct gap changes by +29 meV when squeezed and by −29 meV when stretched, so its dE/d ln V is −1.47 eV and its dE/dP is 18.7 meV per GPa.", "The integral of the spin density's size, which is 0.62 μB per atom, changes by −0.05% when squeezed and by +0.05% when stretched, so d ln m/d ln V is 0.02."]}, "run_times": {"this_property": ["r²SCAN+U relaxation in a fixed cell, 9 runs (32 atoms, 120 k-points, spin-polarised): from 84 s (3 steps) to 2.7 min (5 steps) on 16 vCPUs (AMD EPYC), summing to 19 min.", "r²SCAN+U single point with band energies, 3 runs (32 atoms, 120 k-points, bands at 30 k-points, spin-polarised): 53 to 74 s each on 16 vCPUs (AMD EPYC), summing to 3.2 min.", "Together these used 5.9 vCPU-hours."]}}